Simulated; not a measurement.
{"formula": "Sc2FePdC", "space_group": "P4/mmm", "property": "electric field gradients and quadrupole couplings", "method": {"name": "r²SCAN", "program": "our DFT code", "known_error": "In our tests on 74 crystals, none a known magnet or with a U, 83 quadrupole couplings lay typically 10% from the measured ones, but small ones can be far off, and in four salts with nearly degenerate d orbitals Fe's Mössbauer splittings were mostly 1.6 to 3 times too large."}, "notes": ["The gradients are for atoms at rest. Vzz is the tensor's principal value of largest size. A coupling is the size of eQVzz/h, for the isotope's tabulated quadrupole moment Q (Stone, IAEA, INDC(NDS)-0833, 2021).", "The gradient at Pd is what is left of large parts that cancel. In our repeats of gradients over 0.3 × 10²¹ V/m² that passed our other checks, our DFT code's and VASP's sizes differed by over a quarter at 3 of 36 sites of Pd and 12 of 55 of Pt.", "The gradients are those of the magnetic state, whose order, uneven filling of the orbitals or slight distortion can give a site a gradient or an asymmetry that the structure's symmetry forbids. Where it makes a site's atoms differ, the largest is given. An NQR line leaves out the hyperfine field of that order, which would split it.", "The remaining notes are on the crystal's structure and ground state.", "r²SCAN puts the magnetic metals Cr, Fe and Co too low in energy beside many of their compounds, so one that has been made can seem unstable, most of all where that element is among its competing phases.", "r²SCAN can give a metal moments that are too large, or that the real one lacks, and can choose the wrong order."], "caution": "Some of these results are doubtful; see the notes after them.", "structure": {"cell": {"a": 4.561, "c": 3.651}, "sites": [["Sc", "2e", 0, 0.5, 0.5], ["Fe", "1a", 0, 0, 0], ["Pd", "1c", 0.5, 0.5, 0], ["C", "1b", 0, 0, 0.5]], "relaxed_in": "r²SCAN", "starting_structure": "a calculated one from the Alexandria database"}, "values": {"sites": {"Sc": {"Vzz_1e21_V_per_m2": -7.98, "asymmetry": 0.18, "Vzz_axis": "at right angles to c (towards a neighbouring C)", "isotope": "45Sc", "quadrupole_coupling_size_MHz": 42.4, "highest_NQR_line_MHz": 9.06}, "Fe": {"Vzz_1e21_V_per_m2": -11.4, "asymmetry": 0.0}, "Pd": {"Vzz_1e21_V_per_m2": 7.01, "asymmetry": 0.0, "isotope": "105Pd", "quadrupole_coupling_size_MHz": 112, "highest_NQR_line_MHz": 33.5}, "C": {"Vzz_1e21_V_per_m2": -1.84, "asymmetry": 0.0}}}, "ground_state": {"method": "r²SCAN", "program": "our DFT code", "energy_above_hull_meV_per_atom": 50, "magnetic_order": "antiferromagnetic"}, "notes_on_the_results": {"notes": ["At Fe, Pd and C, a coarser mesh of k-points may change the gradient by up to a quarter, or by 0.04 × 10²¹ V/m² where it is small."]}, "run_times": {"this_property": ["Our DFT code, r²SCAN single point with electric field gradients, 2 runs (10 atoms, spin-polarised): 26 s (1,210 k-points) and 38 s (2,592 k-points) on 16 vCPUs (AMD EPYC)."]}}